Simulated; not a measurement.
{"formula": "FrMn4O8", "space_group": "C2/m", "property": "a calculation that gave no result", "of": {"calculation": "magnetocrystalline anisotropy", "settings": {"functional": "r2SCAN", "self-consistent": false}}, "method": {"name": "magnetocrystalline anisotropy, for the crystal as relaxed in r²SCAN+U (U = 1.7 eV on Mn)", "program": "dft"}, "notes": ["The remaining notes are on the crystal's structure and ground state.", "Nearly all the compounds of Fr from which the hull is built are copies of like elements' compounds, so a missing competing phase is likelier than usual.", "In our tests on oxides, the gap in r²SCAN with a U missed measured ones by 0.5 eV on average, and was about as often too wide as too narrow.", "r²SCAN+U can choose the wrong magnetic order, or give one to a crystal that really has none."], "caution": "The crystal's structure or ground state is in some doubt; see the notes after the results.", "structure": {"cell": {"a": 9.902, "b": 5.846, "c": 8.167, "beta": 114.57}, "sites": [["Fr", "2a", 0, 0, 0], ["Mn", "2c", 0, 0, 0.5], ["Mn", "2d", 0, 0.5, 0.5], ["Mn", "4f", 0.25, 0.25, 0.5], ["O", "4i", 0.2135, 0, 0.632], ["O", "4i", 0.2894, 0, 0.3734], ["O", "8j", 0.0426, 0.2338, 0.3671]], "relaxed_in": "r²SCAN+U (U = 1.7 eV on Mn)", "starting_structure": "a guess, made by putting other elements into another crystal's structure, with its cell estimated from like compounds, by learned potentials and a fit to DFT's volumes"}, "ground_state": {"method": "r²SCAN+U", "program": "dft", "energy_above_hull_meV_per_atom": 6, "magnetic_order": "ferrimagnetic", "kind_of_order_is_decided_in_this_method": false}, "notes_on_the_results": {"notes": ["The anisotropy is not settled, since the spins' response to spin–orbit coupling comes out unstable. An unstable response may be the method's fault, or the calculated collinear order may be no minimum.", "The remaining notes are on the crystal's structure and ground state.", "The magnetic order is undecided, since the lowest states are too close to rank with confidence."]}, "run_times": {"this_calculation": ["r²SCAN single point with force-theorem magnetic anisotropy, stopped by an error, 3 runs (13 atoms, 75 k-points, spin-polarised): 35 to 49 s each on 16 vCPUs (Intel Xeon), summing to 2.2 min."]}}